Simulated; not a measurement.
{"formula": "SrZr4(PO4)6", "space_group": "R-3", "property": "relaxed structure and formation energy", "method": {"name": "r²SCAN", "program": "dft", "known_error": "On oxides and halides in our tests, it missed measured formation enthalpies by 0.07 eV per atom and volumes by 1% on average. Its competing phases and elements may have used any of our builds. Put on one zero, their energies agreed within 0.13 meV per atom in nine of ten, but about one magnetic run in fifty ended in another state."}, "notes": ["A learned potential took the relaxation's first steps, and DFT finished it. No distortion of lower symmetry was looked for, except any that an order of spins or orbitals brings, so the crystal may be unstable against one.", "The hull is built from a list of measured and predicted phases of these elements, in the same method. Most of those were relaxed by a learned potential and then loosely by DFT, which in a few left the potential's cell as it was.", "In our tests the cohesive energies of 22 transition metals missed by 0.4 eV per atom on average, and a compound carries its elements' errors in proportion.", "A label such as Zr1 counts that element's sites, in the structure's order.", "Our list of phases has no other structure of this formula, so none was compared.", "The gap in r²SCAN is typically 20 to 30% too narrow, by our tests."], "structure": {"cell": {"a": 8.738, "c": 23.458}, "sites": [["Sr", "3a", 0, 0, 0], ["Zr", "6c", 0, 0, 0.1496], ["Zr", "6c", 0, 0, 0.3559], ["P", "18f", 0.0083, 0.2907, 0.7476], ["O", "18f", 0.0025, 0.1822, 0.0881], ["O", "18f", 0.0035, 0.8086, 0.1972], ["O", "18f", 0.0568, 0.2201, 0.4029], ["O", "18f", 0.0652, 0.2187, 0.6975]], "relaxed_in": "r²SCAN", "before_relaxation": {"source": "a calculated one from the Materials Project", "space_group": "R-3", "cell": {"a": 8.73, "c": 23.425}, "sites": [["Sr", "3a", 0, 0, 0], ["Zr", "6c", 0, 0, 0.1494], ["Zr", "6c", 0, 0, 0.3561], ["P", "18f", 0.0085, 0.2905, 0.7476], ["O", "18f", 0.002, 0.1822, 0.0881], ["O", "18f", 0.0033, 0.8086, 0.1973], ["O", "18f", 0.0568, 0.2205, 0.4029], ["O", "18f", 0.065, 0.2186, 0.6975]]}}, "values": {"formation_energy_eV_per_atom": -3.03, "energy_above_hull_meV_per_atom": 0, "cohesive_energy_eV_per_atom": 6.26, "band_gap_eV": 5.21, "gap_is_direct": true, "least_direct_gap_eV": 5.21, "density_g_per_cm3": 3.28, "volume_Å3_per_atom": 14.77, "magnetic_order": "none", "dimensions_of_bonding": 3, "is_polar": false, "nearest_neighbours_Å": {"P–O": 1.52, "Zr–O": 2.02, "Sr–O": 2.6}, "neighbours": {"Sr": "12 O (6 at 2.60 and 6 at 3.49 Å)", "Zr1 and Zr2": "6 O at 2.02 to 2.14 Å [ZrO₆ octahedron, angles 80 to 95°]", "P": "4 O (1 at 1.52, 2 at 1.53 and 1 at 1.54 Å)", "O1": "1 P at 1.54 Å, 1 Zr at 2.14 Å (P–O–Zr 141°) and 1 Sr at 2.60 Å", "O2 and O3": "1 P at 1.52 to 1.53 Å and 1 Zr at 2.02 to 2.05 Å (P–O–Zr 152 to 155°)", "O4": "1 P at 1.53 Å, 1 Zr at 2.11 Å (P–O–Zr 146°) and 1 Sr at 3.49 Å"}, "shortest_distances_of_other_pairs_Å": {"Sr–Zr": 3.51, "Sr–P": 3.62}, "lowest_mixture_of_other_formulas": [{"formula": "Zr2O(PO4)2", "space_group": "Cmce", "share_of_atoms": 0.371, "formation_energy_eV_per_atom": -3.089, "structure_is_from": "the Materials Project"}, {"formula": "SrZr(PO4)2", "space_group": "P-1", "share_of_atoms": 0.343, "formation_energy_eV_per_atom": -3.061, "structure_is_from": "the Materials Project"}, {"formula": "ZrP2O7", "space_group": "P2_1/c", "share_of_atoms": 0.286, "formation_energy_eV_per_atom": -2.859, "structure_is_by_analogy": true}], "energy_above_that_mixture_meV_per_atom": -16}, "measured": ["Measured on Sr0.5Zr2(PO4)3 (alloy, R-3): density 3.33 g/cm³ (ceramic, X-ray density, XRD Rietveld refinement)."], "notes_on_the_results": {"notes": ["Through its 12 O, Sr shares faces with 2 Zr, edges with 6 P, and corners with 6 Zr. Through its 6 O, Zr1 shares a face with 1 Sr, and corners with 6 P. Through its 6 O, Zr2 shares corners with 3 Sr and 6 P. Through its 4 O, P shares an edge with 1 Sr, and corners with 4 Zr.", "The formation energy is relative to fcc Sr (ferromagnetic in r²SCAN, unlike the real metal; the moments lower that metal by about 8 meV per Sr atom), ω-Zr (lower in r²SCAN than its usual form), black P (measured enthalpies usually start from red P or else from white P, which lies higher) and O₂ molecules.", "The relaxed crystal is itself among the listed phases, one from the Materials Project, and the Materials Project or the COD lists a sample in its space group.", "No moments survive from a start with parallel spins.", "The band gap is direct, at the zone-boundary point k = (0, 0.5, 1). Here k is in the reciprocal axes of the conventional cell."]}, "run_times": {"relaxation_and_ground_state": ["The learned potential PET-MAD, first guess at the structure, which DFT may not use (35 atoms): 13 s on 4 vCPUs (AMD EPYC).", "r²SCAN single point, 2 runs (35 atoms): 9 s (25 k-points, spin-polarised) and 10 s (98 k-points) on 16 vCPUs (AMD EPYC).", "r²SCAN relaxation (35 atoms, 25 k-points, 4 steps): 8 s on 16 vCPUs (AMD EPYC).", "r²SCAN single point with band energies, 3 runs (35 atoms, 25 k-points): from 9 s (bands at 15 k-points) to 17 s (bands at 52 k-points) on 16 vCPUs (AMD EPYC), summing to 39 s.", "Together these used 18 vCPU-minutes."]}}